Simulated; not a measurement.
{"formula": "Ba2BiTaO6", "space_group": "C2/m", "property": "point defect", "of": {"defect": "Ta vacancy"}, "method": {"name": "r²SCAN supercell at one k-point, searched from several starting structures in PBEsol, corrected for its size, and set against HSE06's band edges", "program": "VASP 6.6.1, with our DFT code for the band edges and the permittivity, and pydefect 0.10.1 for the correction", "known_error": "This sort of defect wasn't checked systematically, but donors' levels deeper than 0.1 eV were 0.4 eV from measured ones on average, and anion vacancies' 0.6 eV; formation energies were 0.5 eV off for Schottky and Frenkel pairs, nearly all in halides, and a like calculation of neutral oxygen vacancies was 0.8 eV off."}, "notes": ["Charges from +3 to −5 were calculated, in a supercell of 60 atoms whose images lie 10.5 Å apart. There, at one mean-value k-point, away from Γ, VASP relaxed 46 defect structures with PBEsol, and then, with r²SCAN, the best at each charge that the defect held. A relaxation stops, often at its first step in the second functional, once it is predicted to gain under 4 meV more in the first or 8 meV in the second, and that gain is counted. One that runs out of steps may have up to 50 meV left. The size correction (after Kumagai and Oba) uses a static permittivity of 86 to 122 by axis.", "The band edges are HSE06's, by our DFT code, 3.5 eV apart. Aligned by the mean electrostatic potential, HSE06's valence-band top lies 0.50 eV below r²SCAN's, and its conduction-band bottom 0.20 eV above r²SCAN's, whose gap is 2.84 eV with the supercell's settings. These values leave out spin–orbit coupling, which narrows the ground state's gap by 0.59 eV. Unless it is said below, a deep level stays put while those edges move, so its depth changes by that edge's shift.", "The remaining notes are on the crystal's structure and ground state.", "With spin–orbit coupling a gap in r²SCAN is usually too narrow, so it needn't be nearer the real one than the gap without."], "caution": "Some of these results are doubtful; see the notes after them.", "structure": {"cell": {"a": 10.462, "b": 6.046, "c": 6.11, "beta": 125.29}, "sites": [["Ba", "4i", 0.2488, 0, 0.7442], ["Bi", "2a", 0, 0, 0], ["Ta", "2d", 0, 0.5, 0.5], ["O", "4i", 0.2712, 0, 0.2073], ["O", "8j", 0.0347, 0.2678, 0.3073]], "relaxed_in": "r²SCAN", "starting_structure": "a calculated one from the Materials Project"}, "values": {"stable_charges": null, "transition_levels": null, "formation_energy_with_fermi_level_at_valence_band_top_eV": null, "formation_energy_with_fermi_level_in_mid_gap_eV": null}, "ground_state": {"method": "r²SCAN", "program": "our DFT code", "energy_above_hull_meV_per_atom": 10, "magnetic_order": "none"}, "notes_on_the_results": {"notes": ["The defect's levels aren't settled, since at a charge of −3 the whole cell rearranged. Started from the same rearrangement, the perfect supercell falls by 0.10 eV in PBEsol, so at the search's rough settings the crystal itself isn't stable.", "The study goes on without counting those runs of the defect, so none of the numbers below is settled. As the Fermi level rises through the gap, the defect's charge goes from 0 to −1, then −2, then −3, then −4, then −5. (0/−1) isn't settled: at a charge of 0, a further hole may well be held like the one before it, but this method can't show by how much. (−1/−2) isn't settled: at a charge of −1, a further hole may well be held like the one before it, but this method can't show by how much. (−2/−3) isn't settled: at a charge of −2, a further hole may well be held like the one before it, but this method can't show by how much. (−3/−4) isn't settled: at a charge of −3, a state that holds its hole may be missing. (−4/−5) lies 0.51 eV above the valence-band top and 3.02 eV below the conduction-band bottom: its hole traps itself on and around one Bi (one with 6 O neighbours). That comes from the closed shell's own orbital, counted from the band edge, which avoids the self-interaction that spreads such a carrier. This level moves with that edge, so HSE06's shift is no part of its depth. In our tests a carrier that spreads this far over its neighbours came out 0.2 to 0.3 eV too deep in a cell of the usual size. It isn't known whether the defect can turn positive.", "At a charge of −5, its 6 nearest O (at first 2.00 Å away) move about 0.3 Å outwards. At a charge of −4 the defect has the trapped hole. 25% of its orbital is on one Bi, with 39% in all on two O nearby. The Bi's 6 bonds to O, of 2.11 to 2.48 Å, shorten by between 0.00 and 0.26 Å.", "Formation energy, not settled: −1.66 eV with the Fermi level in mid-gap (6.63 eV or less at the valence-band top and −10.49 eV at the conduction-band bottom), under the conditions of growth that favour the defect most, with a chemical potential, counted from the element at 0 K, of −9.58 eV for Ta, in equilibrium with solid Ba₂Bi₂O₅ from the Materials Project, solid BaBi₂O₄ (structure by analogy), solid Ba₅Ta₄O₁₅ from the Materials Project and solid BaBiO₃ from the Materials Project. Under the conditions that favour it least, it costs 2.87 eV more. Where the energy is below zero, the defect would form until it had moved the Fermi level. These energies put the crystal 10 meV per atom above its competing phases of other formulas, which is within the functional's error, so it is taken as level with them, which narrows the chemical potentials' range or fixes them.", "At a charge of −4 the defect can capture an electron from the conduction-band bottom, which frees 3.02 eV. Its luminescence isn't settled, since its levels aren't, so these numbers are only for information. The atoms then move, by 3.0 amu^½ Å in mass-weighted distance, and give 1.30 eV to phonons, so the emission peaks at 1.72 eV. Of that relaxation, 0.63 eV is the correction for the cell's size, mostly for the ions' polarisation beyond it. The motion and its forces are only those within the cell. By the forces that set off that motion, the phonons' mean energy is 72 meV, and so the Huang–Rhys factor is 18. That makes the band 0.72 eV wide at half its height in the cold, and 0.77 eV at 300 K. The two states' parabolas cross 0.57 eV up, which is the classical barrier to capture without light. Any error in HSE06's gap passes into these energies.", "At a charge of +3, +1, −1 and −3 at least one starting structure didn't settle, or rearranged the whole cell, and is left out. At a charge of −3 or above, the vacancy's holes can bond the anions around it in many ways. So further starting structures brought those anions together, or moved one towards the empty site. The most promising new structures, if any, were also relaxed in r²SCAN, and count where it finds them clearly lower. A still lower one isn't ruled out. At a charge of −5 the correction for the cell's size is 1.2 eV. It takes the charge as a point, and hasn't been tested here at so high a charge, so what rests on that state is less sure than usual.", "These further numbers aren't settled. States at a charge of +3, 0, −1 and −2 aren't counted, since this method can't put a further, loosely held hole on the same footing as the trapped first one. A state at a charge of −3 isn't counted, since the whole cell rearranged. If they are counted, then by r²SCAN's own states, at +3, +2, +1, 0, −1, −2, −3, −4 and −5, without the trapped one, (−2/−3) lies 0.38 eV inside the valence band, (+3/−3) lies 0.46 eV above the valence-band top, the metastable (0/−1) lies 0.68 eV above the valence-band top, the metastable (−1/−2) lies 1.04 eV above the valence-band top, (−3/−5) lies 1.22 eV above the valence-band top and the metastable (−3/−4) lies 1.45 eV below the conduction-band bottom. A rearranged cell's energy may include the 0.10 eV that the perfect supercell gains too.", "The remaining notes are on the crystal's structure and ground state.", "Without spin–orbit coupling, a wide gap in r²SCAN of an oxide of Bi is typically within about 10% of the measured edge of absorption."]}, "run_times": {"this_property": ["Our DFT code, r²SCAN single point (10 atoms, 4×4×4 k-mesh): 7 s on 4 vCPUs (AMD EPYC).", "Our DFT code, HSE06 single point with band energies (10 atoms, 4×4×4 k-mesh, bands at 1 k-point): 62 s on 16 vCPUs (AMD EPYC).", "Our DFT code, r²SCAN single point with band energies (10 atoms, 5×5×5 k-mesh, bands at 4 k-points): 13 s on 4 vCPUs (AMD EPYC).", "Our DFT code, r²SCAN DFPT Γ-point phonons, permittivity and Born charges with their ground state (10 atoms, 105 k-points, further k-points of its own for the field's response): 30 s on 16 vCPUs (AMD EPYC).", "Our DFT code, r²SCAN DFPT Γ-point phonons with their ground state (10 atoms, 7×7×7 k-mesh): 33 s on 16 vCPUs (AMD EPYC).", "pydefect, finite-size charge corrections, 62 runs: 2 to 5 s each on 4 vCPUs, summing to 2.5 min.", "Its runs, timed or not, include those on the perfect crystal, and any on an element, but not those behind its hull of competing phases."]}}